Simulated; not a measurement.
{"formula": "Sr2CaGaO", "space_group": "P4/mmm", "property": "magnetic ground state among collinear orders", "method": {"name": "r²SCAN+rVV10", "program": "dft", "known_error": "On metals with no moment on V to Ni or in an f shell in our tests, it told rightly whether a magnet has a net moment or is an antiferromagnet in 4 of 7, gave moments to 7 of 18 that have no magnetic order, and made weak magnets' moments several times too large. Its competing phases and elements may have used any of our builds. Put on one zero, their energies agreed within 0.13 meV per atom in nine of ten, but about one magnetic run in fifty ended in another state."}, "notes": ["The moments are spins alone, and a site's is that within a sphere whose radius is about 0.4 of its atom's shortest bond."], "caution": "Some of these results are doubtful; see the notes after them.", "structure": {"cell": {"a": 5.192, "c": 4.615}, "sites": [["Sr", "2e", 0, 0.5, 0.5], ["Ca", "1a", 0, 0, 0], ["Ga", "1c", 0.5, 0.5, 0], ["O", "1b", 0, 0, 0.5]], "relaxed_in": "r²SCAN+rVV10", "starting_structure": "a calculated one from the Alexandria database"}, "values": {"magnetic_order": "antiferromagnetic", "kind_of_order_is_decided_in_this_method": true, "net_moment_μB_per_formula_unit": 0.0, "site_moments_μB": {"Ga": [0.18, -0.18]}, "list_of_orders": [{"order": "the ground state's order (spins opposed in all of the Ga–Ga pairs at 4.62 Å and none at 5.19 Å)", "energy_meV_per_magnetic_atom": -8.7}, {"order": "spins opposed in all of the Ga–Ga pairs at 4.62 Å and half at 5.19 Å", "energy_meV_per_magnetic_atom": -2.5}, {"order": "no moments", "energy_meV_per_magnetic_atom": 0}]}, "ground_state": {"method": "r²SCAN+rVV10", "program": "dft", "energy_above_hull_meV_per_atom": 70}, "notes_on_the_results": {"notes": ["By their coarse meshes of k-points, the list's energies can be several meV off.", "Spins are opposed in all of the Ga–Ga pairs at 4.62 Å and in none at 5.19 Å. The spins form alternating (001) layers, 4.6 Å apart. Only some starts reach its moments, and DFT often gives such a metal moments that the real one lacks, so this one's may not be real.", "This is the lowest state found from seven collinear starts. The list's distances and energies, per Ga, are from rougher runs with fewer k-points, on the structure relaxed from parallel spins. With the full k-points, and relaxed only where that promised a gain, this state lies 11.7 meV per Ga below the state without moments. Relaxing this order promised next to no gain, so its structure is the one to which the parallel start relaxed."]}}